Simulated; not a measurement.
{"formula": "Tl2U3HfO12", "space_group": "R-3m", "property": "refractive index and optical absorption", "method": {"name": "r²SCAN with spin–orbit coupling, by independent particles, with the shift that would give HSE06's gap without the coupling, and without excitons, local fields or phonons", "program": "dft", "known_error": "In our tests it missed 15 measured gaps of compounds of Tl, Pb or Bi by 0.4 eV on average, mostly too low, and eight refractive indices were 4% too high."}, "notes": ["Each transition is smeared by 0.1 eV, which limits how well an onset is placed.", "The remaining notes are on the crystal's structure and ground state.", "Where empty 5f levels set the gap, that in r²SCAN can be far narrower than a hybrid functional's, and we haven't tested it against measurement.", "With spin–orbit coupling a gap in r²SCAN is usually too narrow, so it needn't be nearer the real one than the gap without."], "caution": "Some of these results are doubtful; see the notes after them.", "structure": {"cell": {"a": 7.957, "c": 18.534}, "sites": [["Tl", "6c", 0, 0, 0.3277], ["U", "9d", 0.5, 0, 0.5], ["Hf", "3a", 0, 0, 0], ["O", "18h", 0.121, 0.879, 0.1944], ["O", "18h", 0.1241, 0.8759, 0.9366]], "relaxed_in": "r²SCAN", "starting_structure": "a calculated one from the Alexandria database"}, "values": {"refractive_index_at_long_wavelengths": 2.03, "electronic_permittivity": 4.1, "refractive_index_at_589_nm": 2.09, "birefringence_at_long_wavelengths": 0.016, "birefringence_at_589_nm": 0.003, "abbe_number": 21, "onset_of_direct_absorption_at_1_per_μm_eV": 3.41, "onset_above_band_gap_eV": 0.29, "onset_of_direct_absorption_at_10_per_μm_eV": 4.29, "direct_absorption_at_589_nm_per_μm": 0, "efficiency_of_an_ideal_solar_cell_0.5_μm_thick_by_direct_absorption_percent": 1.6}, "ground_state": {"method": "r²SCAN", "program": "dft", "energy_above_hull_meV_per_atom": 55, "magnetic_order": "none"}, "notes_on_the_results": {"notes": ["Every transition is moved up by 1.59 eV, which without the coupling would make the least direct gap 3.75 eV, as in HSE06. The coupling narrows r²SCAN's least direct gap by 0.51 eV, to 1.65 eV, which the shift makes 3.24 eV. It narrows r²SCAN's band gap by 0.52 eV, and the same change turns the 3.64 eV in HSE06 into 3.12 eV.", "Some polarisation reaches 1 per μm at 3.38 eV, and at 3.72 eV all of them do, a spread of 0.33 eV. By axis, it is first reached at 3.38 eV across c and 3.72 eV along c.", "Up to 10 eV, the mean ε₂, smoothed by 0.1 eV, has a peak of 5.4 at 7.7 eV.", "Sunlight (AM1.5G) offers 1.3 mA/cm² above the band gap of 3.12 eV, of which a film 500 nm thick on a mirror, with no reflection at its front, absorbs 0.6 by direct transitions. With only the radiative loss of a perfect absorber with that gap, a film's efficiency would be 1.6%.", "Without the coupling, by the same functional and shift, absorption would reach 1 per μm at 4.09 eV, which is 0.45 eV above its band gap of 3.64 eV; the spread between polarisations would be 0.31 eV; the index at 589 nm would be 2.09; the Abbe number would be 22.0; a film's efficiency would be 0.1%.", "With an empty 5f shell, the real absorption can begin far under HSE06's gap. UO₃'s begins about 1 eV under it (Wei et al., Chem. Sci. 16, 6744, 2025), and uranyl salts absorb from 2.5 eV (Skrodzki et al., Sci. Rep. 8, 11629, 2018), though our HSE06 gives UO₂F₂ a gap of 5.0 eV. r²SCAN misplaces the f levels of uranium, so the transitions from or to them are unreliable."]}, "run_times": {"this_property": ["HSE06 single point with band energies (18 atoms, 3×3×3 k-mesh, bands at 5 k-points): 2.3 min on 16 vCPUs (Intel Xeon).", "r²SCAN+SOC single point with band energies (18 atoms, 3×3×3 k-mesh, with a search for the band edges over many further k-points): 8 s on 16 vCPUs (AMD EPYC).", "r²SCAN+SOC single point with independent-particle optics (18 atoms, 50 k-points, 3,200-point k-mesh for the optics, 216 empty bands): 1.8 h on 32 vCPUs (Intel Xeon).", "r²SCAN single point with independent-particle optics (18 atoms, 50 k-points, 3,200-point k-mesh for the optics, 191 bands): 2.7 min on 16 vCPUs (Intel Xeon).", "r²SCAN single point with independent-particle optics (18 atoms, 4×4×4 k-mesh, 191 bands, k·p interpolation between the k-points): 2.3 min on 4 vCPUs (Intel Xeon).", "Together these used 58 vCPU-hours."]}}